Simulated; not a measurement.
{"formula": "Na3Sb(BO3)(PO4)", "space_group": "P2_1/m", "property": "electric field gradients and quadrupole couplings", "method": {"name": "r²SCAN", "program": "dft", "known_error": "In our tests on 74 crystals, 83 quadrupole couplings of various elements lay typically 10% from the measured ones, and within 25% four times in five, though small ones can be far off."}, "notes": ["The gradients are for atoms at rest. Vzz is the tensor's principal value of largest size. A coupling is the size of eQVzz/h, for the isotope's tabulated quadrupole moment Q (Stone, IAEA, INDC(NDS)-0833, 2021). A site's number counts its element's sites in the structure's order.", "Spin–orbit coupling is left out, which can move the gradients at and beside Sb. In our tests it moved some heavy elements' by next to nothing, and Bi's in Bi₂Se₃ by over half.", "The remaining notes are on the crystal's structure and ground state.", "The gap in r²SCAN is typically 20 to 30% too narrow, by our tests."], "caution": "Some of these results are doubtful; see the notes after them.", "values": {"sites": {"Na1": {"Vzz_1e21_V_per_m2": 1.61, "asymmetry": 0.98, "isotope": "23Na", "quadrupole_coupling_size_MHz": 4.05, "highest_NQR_line_MHz": 2.33}, "Na2": {"Vzz_1e21_V_per_m2": -0.93, "asymmetry": 0.3, "isotope": "23Na", "quadrupole_coupling_size_MHz": 2.34, "highest_NQR_line_MHz": 1.19}, "Sb": {"Vzz_1e21_V_per_m2": -36.9, "asymmetry": 0.16, "Vzz_axis": "towards a neighbouring O", "isotope": "121Sb", "quadrupole_coupling_size_MHz": 485, "highest_NQR_line_MHz": 145}, "B": {"Vzz_1e21_V_per_m2": 2.56, "asymmetry": 0.55, "isotope": "11B", "quadrupole_coupling_size_MHz": 2.51, "highest_NQR_line_MHz": 1.32}, "P": {"Vzz_1e21_V_per_m2": -2.92, "asymmetry": 0.04}, "O1": {"Vzz_1e21_V_per_m2": 9.09, "asymmetry": 0.55, "isotope": "17O", "quadrupole_coupling_size_MHz": 5.63, "highest_NQR_line_MHz": 1.6}, "O2": {"Vzz_1e21_V_per_m2": 3.63, "asymmetry": 0.0, "isotope": "17O", "quadrupole_coupling_size_MHz": 2.25, "highest_NQR_line_MHz": 0.674}, "O3": {"Vzz_1e21_V_per_m2": 7.66, "asymmetry": 0.2, "isotope": "17O", "quadrupole_coupling_size_MHz": 4.74, "highest_NQR_line_MHz": 1.41}, "O4": {"Vzz_1e21_V_per_m2": -5.61, "asymmetry": 0.2, "isotope": "17O", "quadrupole_coupling_size_MHz": 3.47, "highest_NQR_line_MHz": 1.03}, "O5": {"Vzz_1e21_V_per_m2": 6.35, "asymmetry": 0.83, "isotope": "17O", "quadrupole_coupling_size_MHz": 3.93, "highest_NQR_line_MHz": 1.07}, "O6": {"Vzz_1e21_V_per_m2": 8.7, "asymmetry": 0.37, "isotope": "17O", "quadrupole_coupling_size_MHz": 5.39, "highest_NQR_line_MHz": 1.57}}}, "structure": {"cell": {"a": 5.423, "b": 6.765, "c": 9.357, "beta": 94.45}, "sites": [["Na", "2e", 0.2198, 0.25, 0.4376], ["Na", "4f", 0.2639, 0.5064, 0.7414], ["Sb", "2e", 0.7936, 0.25, 0.8506], ["B", "2e", 0.7539, 0.25, 0.5707], ["P", "2e", 0.2515, 0.25, 0.1054], ["O", "2e", 0.1744, 0.25, 0.9408], ["O", "2e", 0.5381, 0.25, 0.6426], ["O", "2e", 0.5287, 0.25, 0.1298], ["O", "2e", 0.7736, 0.25, 0.4304], ["O", "2e", 0.9698, 0.25, 0.6686], ["O", "4f", 0.1351, 0.0703, 0.1792]], "relaxed_in": "r²SCAN", "starting_structure": "a calculated one from the Materials Project"}, "ground_state": {"method": "r²SCAN", "program": "dft", "energy_above_hull_meV_per_atom": 51, "magnetic_order": "none"}, "notes_on_the_results": {"notes": ["By Löwdin's projections, Sb's p orbital along the axis of Vzz holds 0.75 electrons, and the two across it 0.51 each on average. These counts move charge from anions to cations, so they compare only between sites with like neighbours, and to about 0.03 electron. In our tests such counts followed large changes of a gradient, but not always those of about 10%.", "Where the asymmetry is near 1, Vzz's sign and axis say little."]}, "run_times": {"this_property": ["r²SCAN single point with electric field gradients (26 atoms, 120 k-points): 14 s on 16 vCPUs (Intel Xeon).", "r²SCAN single point (26 atoms, 120 k-points): 29 s on 16 vCPUs (Intel Xeon).", "Together these used 11 vCPU-minutes."]}}